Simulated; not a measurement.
{"formula": "NbCo2Ni", "space_group": "R-3m", "property": "magnetic moments under pressure", "method": {"name": "r²SCAN, from cells of slightly less and more volume with the shape and atoms relaxed, at 0 K", "program": "dft", "known_error": "In our tests of r²SCAN on three strongly magnetic metals, the net moment's fall with pressure was within 12% of the measured one in two of them, but three times too small in YFe₂, and in 29 crystals whose d ln m/d ln V was 1 or more, another meta-GGA found no magnetic order in half, and typically differed by a factor of two in the rest."}, "notes": ["The remaining notes are on the crystal's structure and ground state.", "r²SCAN puts the magnetic metals Cr, Fe and Co too low in energy beside many of their compounds, so one that has been made can seem unstable, most of all where that element is among its competing phases.", "r²SCAN can give a metal moments that are too large, or that the real one lacks, and can choose the wrong order."], "caution": "Some of these results are doubtful; see the notes after them.", "structure": {"cell": {"a": 5.143, "c": 18.678}, "sites": [["Nb", "3a", 0, 0, 0], ["Nb", "6c", 0, 0, 0.2159], ["Co", "18h", 0.1573, 0.8427, 0.5564], ["Ni", "9e", 0.5, 0, 0]], "relaxed_in": "r²SCAN", "starting_structure": "a guess, made by putting other elements into another crystal's structure, and relaxing or resizing it with learned potentials"}, "values": {"log_moment_slope_with_log_volume": 3.2, "hydrostatic_bulk_modulus_GPa": 228}, "ground_state": {"method": "r²SCAN", "program": "dft", "energy_above_hull_meV_per_atom": 14, "magnetic_order": "ferromagnetic", "kind_of_order_is_decided_in_this_method": false}, "notes_on_the_results": {"notes": ["With 2% less and more volume (steps of 0.02 in ln V), and the shape and atoms relaxed, in the same magnetic order, the pressure changes by +4.84 and −4.27 GPa, which is a bulk modulus of 228 GPa. Each 1% of volume changes a by 0.32% and c by 0.36%.", "The integral of the spin density's size, which is 0.54 μB per atom, changes by −5.37% when squeezed and by +7.44% when stretched, so d ln m/d ln V is 3.20. The net moment changes by −0.024 and +0.059 μB per formula unit.", "Its elastic constants didn't settle whether the structure is mechanically stable, and these results are for it with its symmetry kept.", "The remaining notes are on the crystal's structure and ground state.", "The magnetic order is undecided, since the lowest states are too close to rank with confidence."]}, "run_times": {"this_property": ["r²SCAN relaxation in a fixed cell, 7 runs (12 atoms, 675 k-points, spin-polarised): from 16 s (3 steps) to 59 s (4 steps) on 16 vCPUs, summing to 4.1 min."]}}